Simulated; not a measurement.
{"formula": "TmPtP", "space_group": "P-6m2", "property": "relaxed structure and formation energy", "method": {"name": "r²SCAN", "program": "our DFT code", "known_error": "On compounds of trivalent lanthanides with 4f in the core in our tests, it missed measured volumes by 1.5% and five formation enthalpies by 0.1 eV per atom on average. Its competing phases and elements may have used one too. Put on one zero, their energies agreed within 0.13 meV per atom in nine of ten, but about one magnetic run in fifty ended in another state."}, "notes": ["A learned potential took the relaxation's first steps, and DFT finished it. No distortion of lower symmetry was looked for, except any that an order of spins or orbitals brings, so the crystal may be unstable against one.", "The values with spin–orbit coupling rest on a further run, with no atom moved. All the others leave it out. In our tests on six compounds, our DFT code and VASP differed by 0.01 eV per atom on average in the coupling's effect on the formation energy. The coupling's change in the states at the Fermi level is from a coarse mesh of k-points, which in our tests left it up to 0.06 per eV per atom off.", "The hull is built from a list of measured and predicted phases of these elements, in the same method. Most of those were relaxed by a learned potential and then loosely by DFT, which in a few left the potential's cell as it was.", "The states at the Fermi level are averaged over about 0.1 eV.", "Tm is calculated as trivalent, with its 4f electrons held in the core, so their moment and levels are left out. Its PAW file is pslibrary's, regenerated with an added f projector that was set by agreement with VASP.", "Its values with spin–orbit coupling are our DFT code's without it, plus the changes that VASP finds in r²SCAN, since our DFT code can't add it with our PAW files that hold 4f electrons in the core."], "values": {"formation_energy_eV_per_atom": -1.497, "energy_above_hull_meV_per_atom": 0, "band_gap_eV": 0.0, "states_at_fermi_level_per_eV_per_atom": 0.33, "unenhanced_sommerfeld_coefficient_mJ_per_K2_per_mol_of_atoms": 0.79, "density_g_per_cm3": 11.93, "volume_Å3_per_atom": 18.33, "magnetic_order_without_4f_moments": "none", "formation_energy_with_spin_orbit_eV_per_atom": -1.473, "band_gap_with_spin_orbit_eV": 0.0, "states_at_fermi_level_with_spin_orbit_per_eV_per_atom": 0.35, "dimensions_of_bonding": 3, "is_polar": false, "nearest_neighbours_Å": {"Pt–P": 2.35, "Tm–Pt": 3.03}, "neighbours": {"Tm": "6 Pt at 3.03 Å and 6 P at 3.03 Å [TmP₆ trigonal prism]", "Pt": "3 P at 2.35 Å and 6 Tm at 3.03 Å [PtP₃ trigonal plane]", "P": "3 Pt at 2.35 Å and 6 Tm at 3.03 Å"}, "shortest_distances_of_other_pairs_Å": {"Tm–Tm": 3.82, "Pt–Pt": 3.82}, "lowest_mixture_of_other_formulas": [{"formula": "TmP", "space_group": "Fm-3m", "share_of_atoms": 0.476, "formation_energy_eV_per_atom": -1.857, "structure_is_from": "the Materials Project"}, {"formula": "TmPt3", "space_group": "Pm-3m", "share_of_atoms": 0.381, "formation_energy_eV_per_atom": -1.169, "structure_is_from": "the Materials Project"}, {"formula": "PtP2", "space_group": "Pa-3", "share_of_atoms": 0.143, "formation_energy_eV_per_atom": -0.794, "structure_is_from": "the Materials Project"}], "energy_above_that_mixture_meV_per_atom": -54}, "structure": {"cell": {"a": 4.078, "c": 3.818}, "sites": [["Tm", "1a", 0, 0, 0], ["Pt", "1d", "1/3", "2/3", 0.5], ["P", "1f", "2/3", "1/3", 0.5]], "relaxed_in": "r²SCAN", "before_relaxation": {"source": "a calculated one from the Materials Project", "space_group": "P-6m2", "cell": {"a": 4.085, "c": 3.809}, "sites": [["Tm", "1a", 0, 0, 0], ["Pt", "1d", "1/3", "2/3", 0.5], ["P", "1f", "2/3", "1/3", 0.5]]}}, "notes_on_the_results": {"notes": ["The formation energy is relative to hcp Tm (with weak ferromagnetic 5d moments in r²SCAN; another order or stacking of that metal may lie slightly lower), fcc Pt and black P (measured enthalpies start from red P or else from white P, which lies higher).", "Only estimates put some other structures of this formula higher, so one may still be lower. They rest partly on a stored DFT result in VASP's r²SCAN, shifted by a fit to the scale of our DFT code's r²SCAN, and partly on a structure that a learned potential relaxed, and DFT didn't. The nearest is in space group P6_3/mmc, and is estimated to lie about 5 meV per atom higher.", "The relaxed crystal is itself among the listed phases, one from the Materials Project, and the Materials Project or the COD lists a sample in its space group.", "Formation energies here have false steps from one lanthanide to the next. The energy above the hull mostly cancels these steps. These calculations overstate the lanthanides' contraction. In our r²SCAN tests against measured cells, insulators' volumes were typically 2% too large with Pr or Nd and 1 to 2% too small with Dy to Tm, against 0.5% too large with Y, La or Lu.", "No lower state came from starting with parallel spins.", "In r²SCAN the crystal came out without moments, but a metal with much Tm can have a lower state with weak 5d moments, as the element has. Its formation energy, and any height above the hull, would then be slightly too high."]}, "run_times": {"relaxation_and_ground_state": ["Our DFT code, r²SCAN single point, 4 runs (3 atoms): from 6 s (9×9×9 k-mesh, light settings) to 7 s (9×9×9 k-mesh, spin-polarised, light settings) on 4 vCPUs (AMD EPYC), summing to 27 s.", "Our DFT code, r²SCAN relaxation, 2 runs (3 atoms, 5 steps): 8 s (810 k-points) and 21 s (4,352 k-points) on 4 vCPUs (AMD EPYC).", "Our DFT code, r²SCAN single point with band energies (3 atoms, 10×10×10 k-mesh, bands at 288 k-points): 9 s on 4 vCPUs (AMD EPYC)."]}}